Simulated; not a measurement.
{"formula": "K4U3NpO12", "space_group": "Im-3m", "property": "magnetic ground state among collinear orders", "method": {"name": "r²SCAN+U (U = 1 eV on uranium and 1 eV on Np)", "program": "dft", "known_error": "Our tests don't give its error for the magnetic order of a compound of Np or Pu, and it can choose the wrong order, or give one to a crystal that really has none."}, "notes": ["The moments are spins alone, and a site's is that within a sphere whose radius is about 0.4 of its atom's shortest bond.", "The values with spin–orbit coupling rest on a further run, with no atom moved and the spins started along c. All the others leave it out. A small change in an actinide's spin doesn't show that the coupling matters little.", "The moments on uranium and neptunium are the spins alone, without the orbital moment, which opposes the spin and is usually as large or larger. The real moments on uranium and neptunium, and their order, may be quite different, or they may vanish.", "In our tests on UO₂, CeO₂ and CeF₃, the gap in r²SCAN+U was about 1 to 3 eV too narrow (against the measured gaps in Chen and Kaltsoyannis, J. Phys. Chem. C 126, 11426, 2022; Lukens et al., Chemical Science, 2023; and Itoh et al., Journal of Luminescence, 2009).", "With spin–orbit coupling a gap in r²SCAN+U is usually too narrow, so it needn't be nearer the real one than the gap without."], "caution": "Some of these results are doubtful; see the notes after them.", "structure": {"cell": {"a": 8.603}, "sites": [["K", "8c", 0.25, 0.25, 0.25], ["U", "6b", 0, 0.5, 0.5], ["Np", "2a", 0, 0, 0], ["O", "12d", 0.25, 0, 0.5], ["O", "12e", 0.2495, 0, 0]], "relaxed_in": "r²SCAN+U (U = 1 eV on uranium and 1 eV on Np)", "starting_structure": "a calculated one from the Alexandria database"}, "values": {"magnetic_order": "antiferromagnetic", "kind_of_order_is_decided_in_this_method": true, "net_moment_μB_per_formula_unit": 0.0, "site_moments_μB": {"U": [0.93, -0.93], "Np": [1.88, -1.88]}, "with_spin_orbit": {"sizes_of_spin_moments_μB": {"U": 0.86, "Np": 1.74}}, "without_it_on_the_same_k_points": {"sizes_of_spin_moments_μB": {"U": 0.93, "Np": 1.88}}, "list_of_orders": [{"order": "the ground state's order (spins opposed in all of the U–U pairs at 4.30 Å and all of the Np–U pairs at 4.30 Å)", "energy_meV_per_magnetic_atom": -16.7}, {"order": "spins opposed in 2/3 of the U–U pairs at 4.30 Å and 2/3 of the Np–U pairs at 4.30 Å", "energy_meV_per_magnetic_atom": -11.1}, {"order": "Np opposed to U (spins opposed in none of the U–U pairs at 4.30 Å and all of the Np–U pairs at 4.30 Å)", "energy_meV_per_magnetic_atom": -8.6}, {"order": "parallel spins", "energy_meV_per_magnetic_atom": 0}]}, "ground_state": {"method": "r²SCAN+U", "program": "dft", "energy_above_hull_meV_per_atom": 11}, "notes_on_the_results": {"notes": ["By their coarse meshes of k-points, the list's energies can be several meV off.", "Spins are opposed in all of the Np–U pairs at 4.30 Å and in all of the U–U pairs at 4.30 Å. The spins form alternating (111) layers, 2.5 Å apart. The pairs that O bridges at over 140° are Np–O–U at 4.30 Å (180°), all opposed; and U–O–U at 4.30 Å (180°), all opposed.", "This is the lowest state found from eight collinear starts. The list's distances and energies, per U or Np atom, are from rougher runs with fewer k-points, on the structure relaxed from parallel spins. With the two compared states relaxed and with the full k-points, this state lies 16.8 meV per U or Np atom below parallel spins. The list leaves out further states, from −8.3 up.", "An order of the f orbitals strains the crystal by up to 0.2% and shifts atoms by up to 0.02 Å, which is averaged out in the structure that is given.", "The electrons with a U may settle in several states, and this is the lowest that a search found in this cell. The orbitals with a U have less symmetry than the starting structure, and the atoms were free to follow. A run that starts from free atoms' orbitals, with high parallel spins, ends instead in a metal. That lies 37 meV per atom above the lowest state that a search of the orbitals finds, with both on a starting guess that a learned potential had relaxed and DFT hadn't.", "The ground state's band edges weren't searched for again with spin–orbit coupling, so its gap with that may be too wide."]}}